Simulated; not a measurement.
{"material": "amorphous Sb₃₂Ge₂₅Ga₁₃Se₃₀", "nominal_atomic_percent": {"Ga": 13.0, "Ge": 25.0, "Sb": 32.0, "Se": 30.0}, "how_its_cells_were_made": "A learned potential (a NEP) cooled 6 melts of about 100 atoms (starting temperature 1200 K) at 0.7 K/ps, under 0.3 GPa, and another, PET-MAD, annealed them. VASP, in r²SCAN+rVV10 without spin, then relaxed each glass's atoms and volume at 0 K. The melts were cooled under a load, which was chosen to bring six trial glasses near their measured densities. So fast a quench leaves more disorder than a real glass has, and the composition may really crystallise or unmix.", "cell": "Number 3 of 6. One cell's values scatter about the glass's.", "atoms_in_the_cell": {"Ga": 13, "Ge": 24, "Sb": 31, "Se": 29}, "structure": {"method": "A learned potential's quench, last relaxed in r²SCAN+rVV10 by our DFT code.", "cubic_cell_side_angstrom": 13.834, "positions_angstrom": {"Ga": [[5.86, 5.18, 5.94], [5.92, 7.63, 3.12], [7.49, 5.38, 9.37], [11.83, 13.09, 11.01], [8.8, 2.58, 4.99], [11.27, 1.04, 2.53], [9.18, 9.18, 10.0], [12.98, 7.34, 3.1], [9.42, 6.16, 4.17], [13.64, 7.54, 12.63], [2.47, 4.9, 11.81], [4.12, 7.88, 12.65], [13.39, 10.64, 4.09]], "Ge": [[0.3, 4.03, 8.91], [5.32, 10.89, 0.7], [9.37, 5.13, 7.73], [6.87, 12.23, 11.31], [0.39, 12.83, 7.38], [8.73, 11.78, 12.75], [0.74, 2.02, 1.33], [1.48, 5.14, 5.62], [11.7, 6.74, 11.17], [7.68, 11.56, 1.08], [10.27, 10.08, 12.02], [2.04, 2.22, 8.44], [4.03, 2.3, 13.71], [10.21, 3.22, 1.89], [12.21, 10.19, 9.03], [8.09, 10.73, 8.22], [10.56, 12.39, 5.12], [2.21, 5.73, 1.77], [10.4, 13.49, 12.89], [11.26, 11.21, 2.98], [1.87, 8.9, 12.39], [10.18, 8.57, 0.12], [1.99, 13.48, 5.65], [4.08, 12.65, 6.6]], "Sb": [[3.26, 7.73, 9.05], [2.38, 10.26, 10.15], [12.05, 12.89, 1.02], [12.86, 10.68, 11.59], [13.49, 1.53, 3.9], [7.36, 13.28, 8.92], [7.6, 3.78, 1.43], [11.83, 0.17, 6.9], [6.0, 8.93, 8.29], [4.29, 9.98, 6.32], [4.05, 11.24, 2.96], [4.61, 2.33, 9.24], [5.19, 9.99, 10.91], [9.11, 9.68, 2.4], [13.75, 10.23, 6.84], [0.91, 12.82, 3.38], [5.22, 2.4, 6.43], [1.32, 13.77, 9.71], [7.15, 0.34, 1.34], [9.25, 2.21, 10.24], [10.58, 12.37, 8.85], [4.87, 0.17, 3.12], [11.66, 4.24, 10.15], [6.31, 13.66, 5.61], [1.97, 8.18, 6.45], [2.37, 2.29, 5.76], [9.48, 6.24, 12.73], [12.62, 3.09, 12.68], [6.31, 10.04, 4.27], [4.33, 13.26, 9.15], [3.42, 12.14, 12.87]], "Se": [[5.95, 0.22, 12.64], [13.25, 4.84, 6.84], [9.26, 0.39, 3.94], [9.96, 2.05, 12.88], [11.13, 7.79, 4.5], [2.74, 0.27, 0.77], [5.6, 8.46, 0.67], [2.34, 2.52, 11.87], [7.73, 7.43, 10.95], [1.34, 5.99, 9.93], [7.97, 6.49, 6.07], [0.75, 5.38, 13.49], [4.38, 6.25, 4.35], [12.81, 1.31, 10.34], [5.2, 5.37, 8.28], [8.38, 2.83, 7.32], [11.12, 7.93, 9.02], [9.3, 10.54, 6.07], [1.64, 10.65, 0.21], [4.67, 5.61, 12.29], [0.26, 5.15, 3.33], [2.82, 3.3, 1.96], [12.51, 8.42, 0.85], [7.25, 3.61, 11.04], [11.49, 4.85, 0.74], [10.59, 4.04, 4.23], [6.78, 3.27, 3.83], [8.01, 6.44, 2.19], [0.98, 8.84, 3.43]]}}, "density": {"method": "The volume that VASP's r²SCAN+rVV10 gave after the learned potential's quench.", "known_error": "It was about 4% under the measured density in 32 chalcogenide glasses and films.", "g_per_cm3": 5.47}, "thermal_conductivity": {"method": "Calculated by the harmonic theory of Allen and Feldman, in r²SCAN+rVV10 without spin, by our plane-wave PAW DFT code. That relaxed the cell's atoms again at its volume, to 0.003 eV/Å, and found its force constants by perturbation theory, at 420 eV and Γ. They were interpolated to 4×4×4 wavevectors. The long-ranged forces of the Born charges are left out in this cell, where the filled and empty levels at that k-point, which may be a defect's, lie within 0.5 eV, and the levels there are smeared by 0.05 eV. A mode's diffusivity sums its couplings to the others by the heat flux, and we gave that sum's delta function a Gaussian's standard deviation of 0.42 meV, which is four spacings of the lower half of the modes. The modes have Bose–Einstein statistics, and the structure is frozen at every temperature. Anharmonicity, the long free paths of sound waves, any electrons' heat and a film's interfaces are left out.", "known_error": "It usually reads low, and it failed its check on changes. For about 35 chalcogenide glasses and films at room temperature, it gave a median of about 0.75 of the measured value, and 0.6 to 1.15 for eight in ten. Most bulk selenides read about 0.7, as did Ge₂Sb₂Te₅, the best-measured film, while one laboratory's films and two Te-rich glasses mostly read high. It followed the changes among bulk Ge–Ga–Se glasses, but among like tellurides it did worse than assuming none. Other temperatures are unchecked, and many such glasses soften or crystallise below 600 K.", "at_300_k_w_per_m_k": 0.188, "along_x_y_and_z_at_300_k_w_per_m_k": [0.175, 0.196, 0.193], "by_temperature_w_per_m_k": {"100 K": 0.171, "150 K": 0.181, "200 K": 0.185, "250 K": 0.187, "300 K": 0.188, "400 K": 0.189, "500 K": 0.19, "600 K": 0.19}}, "run_times": ["r²SCAN+rVV10 relaxation, perturbation theory and Allen–Feldman sums in our DFT code (97 atoms): 3,642 s on 16 vCPUs (AMD EPYC)."]}